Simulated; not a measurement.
{"step": "HBr* → Br* + H*", "face": "D0₂₃-ZrAl₃(110)", "about": "Part of a network of reactions for the thermal atomic layer deposition of ZrAl3 on itself. The slab was cut from the crystal at rev-vdW-DF2's lattice (a = 4.007, c = 17.296 Å), and is 8.6 Å thick, with its lowest 57% of atoms held and Al outermost. In rev-vdW-DF2 it had the lowest surface energy of 26 endings of 5 low-index faces that aren't polar, each in its smallest cell, at chemical potentials midway between those of the film's equilibria with its two neighbouring solids. In rev-vdW-DF2's tests of this slab with Cl, CO and an adatom, a finer k-mesh than the energies' moved an energy of adsorption by up to 0.03 eV (1.9%), a wider cell (where the site was the same) by 0.01 eV (0.7%), and more held layers by 0.05 eV (3.6%), where the percentages are of those energies' mean size. The film is taken to be this form of the crystal, though it may grow in another, or be amorphous.", "method": "Plane-wave PAW DFT in our DFT code. rev-vdW-DF2 made the structures and vibrations, from starts that learned potentials proposed, and r²SCAN+rVV10, optB88-vdW and RPBE are single points on those structures. optB88-vdW is close kin to rev-vdW-DF2, so their agreement shows little, and RPBE has no dispersion, so it binds large fragments too weakly. A star marks what is adsorbed. Each fragment is alone in its cell on a clean face, where a film that grows is crowded and rough. Energies are electronic, with no zero-point energy unless they say so. The slab is Al66Zr18, with its lowest 48 atoms held, in a cell of 1.47 nm² by 25 Å, with a dipole correction. Its k-mesh is 2×2 shifted for structures and 3×3 shifted for energies, which are extrapolated from a Gaussian smearing of 0.2 eV. Each energy had a search for lower electronic states. rev-vdW-DF2's also tested for a magnet, and the other methods have spin only where it found one. Wavenumbers are with the slab held still, so by the reduced mass the stretch of a bond to one of its atoms is too low, by up to about half where that atom is much the lighter. Reactants and products are each at their lowest found, and apart, from runs that aren't among those timed here. Free molecules and solids were relaxed in rev-vdW-DF2 too, in cells and meshes of their own, and each method has one cutoff for them and the slab. Atoms count as bonded within 1.22 times the sum of their covalent radii plus 0.1 Å, and hollows of different stacking aren't told apart.", "search": "The learned potential PET-MAD began 18 scans and 40 guesses with the bonds half made, and refined the lowest, which it also tried at 24 other places. Another learned potential climbed from 32 copies of the lowest tops. DFT tried 3 of the lowest paths, and a lower one may exist. Moves between sites and conformers are taken to be faster than the step. One calculator jumped between all these structures, which is the likely cause of any warning on its trajectory's energy.", "known_errors": ["Against 15 barriers of small molecules on Ru, Rh, Ir and NiAl, derived from measurements (three are those of functionals that match molecular beams, one of them RPBE), the mean absolute error was 0.41 eV (46% of the mean size) in rev-vdW-DF2, 0.50 (55%) in r²SCAN+rVV10, 0.35 (39%) in optB88-vdW and 0.16 (18%) in RPBE. On average rev-vdW-DF2 put the 7 from the gas 0.56 eV (77%) too low, the 5 splittings on the surface 0.29 eV (31%) too low and the 3 recombinations 0.28 eV (22%) too high. In rev-vdW-DF2, 29 differences between them of over 0.2 eV (0.87 on average) were 58% off, and 86% had the right sign. So rev-vdW-DF2 missed our pass mark (0.2 eV and 25%, with differences under 50% off and 85% right in sign). RPBE met it. Trends between faces are barely tested. No measured case had a halogen, a precursor or a large ligand, or was on Mo or a silicide.", "A random 162 steps were searched again on PET-MAD alone, about three times as hard and from another seed. In rev-vdW-DF2 its top was over 0.1 eV lower (about 14% of a typical barrier) in 24, and that much higher in 11. Only 10 of the lower ones were converged saddles that lead to the products, and those were at most 0.5 eV lower.", "As a test of the program alone, VASP made r²SCAN+rVV10 single points on the same structures for 1099 steps of smaller fragments without spin. Its barriers differed from our DFT code's by a mean 0.004 eV (0.6% of their mean size), and by at most 0.03."], "outcome": "The top is a saddle that was converged on DFT's forces, with a negative curvature along its mode. DFT relaxations from its two sides gave the structures before and after it. Those could stop at 0.05 eV/Å, so either may be a shelf and no true minimum.", "top_above_the_reactants_eV": {"rev-vdW-DF2": 0.07, "r²SCAN+rVV10": 0.06, "optB88-vdW": 0.08, "RPBE": 0.09, "range": "0.03 eV, of values near zero (0.02 eV without RPBE)"}, "top_above_the_free_molecule_eV": {"rev-vdW-DF2": -0.24, "r²SCAN+rVV10": -0.22, "optB88-vdW": -0.25, "RPBE": 0.09, "range": "0.34 eV, 170% of their mean size (0.03 eV without RPBE)", "signs": "differ, but only by RPBE's"}, "reaction_energy_eV": {"rev-vdW-DF2": -1.91, "r²SCAN+rVV10": -2.06, "optB88-vdW": -1.94, "RPBE": -1.81, "range": "0.25 eV, 13% of their mean size (0.15 eV without RPBE)", "signs": "agree"}, "rates": {"about": "By transition-state theory, at kT/h over the highest in free energy of the top and the two sides, with no tunnelling, diffusion or count of equivalent paths. Where two fragments meet, a constant is per site, and is to be multiplied by both coverages. The adsorbate's atoms vibrate harmonically on a rigid slab, with imaginary modes and those under 50 cm⁻¹ raised to that, which understates the entropy of what is loosely bound.", "°C": [200, 300, 400], "forward": {"rev-vdW-DF2_zero_point_change_to_the_top_eV": -0.06, "rev-vdW-DF2_prefactor_over_the_top_at_300_°C_per_s": "2.4e+12", "log10_rate_constant_per_s": {"rev-vdW-DF2": [12.3, 12.3, 12.3], "r²SCAN+rVV10": [12.3, 12.3, 12.4], "optB88-vdW": [12.1, 12.2, 12.2], "RPBE": [12.0, 12.1, 12.1], "range": [0.3, 0.2, 0.3], "range_without_RPBE": [0.2, 0.1, 0.2]}}, "backward": {"rev-vdW-DF2_zero_point_change_to_the_top_eV": -0.07, "rev-vdW-DF2_prefactor_over_the_top_at_300_°C_per_s": "2.1e+13", "log10_rate_constant_per_s": {"rev-vdW-DF2": [-7.0, -3.4, -0.9], "r²SCAN+rVV10": [-8.7, -4.8, -2.0], "optB88-vdW": [-7.5, -3.8, -1.2], "RPBE": [-6.3, -2.8, -0.3], "range": [2.4, 2.0, 1.7], "range_without_RPBE": [1.7, 1.4, 1.1]}}, "from_the_gas": {"about": "Of an ideal gas that is trapped at every collision, and then either leaves or takes this step, on 15 sites a nm².", "collisions_per_site_and_s_at_10_Pa": [9000.0, 8200.0, 7500.0], "log10_chance_per_collision": {"rev-vdW-DF2": [0.0, -0.1, -0.2], "r²SCAN+rVV10": [-0.1, -0.1, -0.2], "optB88-vdW": [0.0, -0.1, -0.2], "RPBE": [-2.6, -2.4, -2.2], "range": [2.6, 2.3, 2.0], "range_without_RPBE": [0.1, 0.0, 0.0]}}}, "in_rev-vdW-DF2": {"apart": {"HBr*": "no bond to the slab", "Br*": "Br to 2 Al", "H*": "H to 2 Al"}, "along_the_path": {"before": {"eV_against_the_top_on_the_structures_mesh": -0.06, "parting_Br1–H2_Å": 1.48, "bonded": "no bond to the slab"}, "top": {"eV_against_the_top_on_the_structures_mesh": 0.0, "parting_Br1–H2_Å": 1.58, "bonded": "Br to 1 Al"}, "after": {"eV_against_the_top_on_the_structures_mesh": -1.92, "parting_Br1–H2_Å": 3.38, "bonded": "Br to 2 Al; H to 1 Al and 1 Zr"}}, "at_the_top": {"bonds_to_the_slab_Å": {"Br1–Al(s)": [3.01]}, "own_bonds_Å": {"Br1–H2": 1.58}, "bader_charge_e": -0.33, "bader_charges_e": {"Br1": -0.33, "H2": 0.01}, "work_function_eV": {"clean": 4.21, "with_it": 4.4}, "largest_move_of_a_slab_atom_Å": 0.03, "wavenumbers_cm-1": "129i 14 30 155 288 1111", "structure_Å": "Br1 0.00 0.00 2.67; H2 0.03 0.56 1.18; Al(s) 0.85 -1.11 0.00"}}, "notes": ["No barrier was sought between the gas and its adsorbed state."], "run_times": ["a search for a fragment's poses with the learned potential PET-MAD (86 atoms): 101 s on 16 vCPUs (AMD EPYC).", "a search for a step's saddles with the learned potential PET-MAD (86 atoms): 1,048 s on 16 vCPUs (Intel Xeon).", "rev-vdW-DF2 search for a saddle and its ends in our DFT code, with the learned potential PET-MAD choosing the steps, 2 runs (86 atoms): 221 to 1,319 s each on 16 vCPUs (AMD EPYC, Intel Xeon).", "rev-vdW-DF2 relaxation of a slab in our DFT code (84 atoms): 34 s on 16 vCPUs (Intel Xeon).", "rev-vdW-DF2 single point on a slab in our DFT code, with a search for lower electronic states, 3 runs (84 to 86 atoms): 63 to 272 s each on 16 vCPUs (AMD EPYC, Intel Xeon).", "r²SCAN+rVV10 single point on a slab in our DFT code, with a search for lower electronic states, 2 runs (84 to 86 atoms): 99 to 119 s each on 16 vCPUs (AMD EPYC).", "optB88-vdW single point on a slab in our DFT code, with a search for lower electronic states, 2 runs (84 to 86 atoms): 56 to 116 s each on 16 vCPUs (AMD EPYC, Intel Xeon).", "RPBE single point on a slab in our DFT code, with a search for lower electronic states, 2 runs (84 to 86 atoms): 31 to 41 s each on 16 vCPUs (AMD EPYC, Intel Xeon).", "searches for saddles and their ends with a learned potential, and not DFT (86 atoms): 11 s on one shared H100.", "rev-vdW-DF2 force constants of an adsorbate by finite differences in our DFT code (86 atoms): 409 s on 16 vCPUs (AMD EPYC)."]}